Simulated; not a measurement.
{"formula": "SrSi(PO4)2", "space_group": "C2/m", "property": "large polarons", "method": {"name": "r²SCAN, by Fröhlich's model and Feynman's solution of it, from the band masses, the Born charges and the vibrations at Γ", "program": "dft", "known_error": "In our tests on six simple semiconductors and halides, the electrons' coupling lay within 20% of the value that follows from measurements in five (listed by Devreese, arXiv:cond-mat/0004497) and was half of it in CuCl (whose measured phonon we took from memory), and holes, edges of d or f bands and compounds of Pb, Bi or Po weren't tested."}, "notes": ["Masses are in electron masses, at the polar phonons' energy from each band edge, and α is the Fröhlich coupling. The model leaves out short-range forces, which can trap a carrier whatever its α.", "Here k is in the reciprocal vectors of the cell that is given.", "The remaining notes are on the crystal's structure and ground state.", "The gap in r²SCAN is typically 20 to 30% too narrow, by our tests."], "caution": "Some of these results are doubtful; see the notes after them.", "structure": {"cell": {"a": 7.774, "b": 4.973, "c": 7.264, "beta": 94.26}, "sites": [["Sr", "2a", 0, 0, 0], ["Si", "2c", 0, 0, 0.5], ["P", "4i", 0.3654, 0, 0.7017], ["O", "4i", 0.2199, 0, 0.5502], ["O", "4i", 0.3135, 0, 0.8977], ["O", "8j", 0.0213, 0.2471, 0.3238]], "relaxed_in": "r²SCAN", "starting_structure": "a calculated one from the Open Quantum Materials Database"}, "values": {"electron_frohlich_coupling": 3.02, "electron_polaron_binding_meV": 191, "electron_polaron_mass_m_e": 0.96, "hole_frohlich_coupling": null, "hole_polaron_binding_meV": null, "hole_polaron_mass_m_e": null, "mean_longitudinal_polar_phonon_meV": 61}, "ground_state": {"method": "r²SCAN", "program": "dft", "energy_above_hull_meV_per_atom": 0, "magnetic_order": "none"}, "notes_on_the_results": {"notes": ["ε∞ is 2.70 and ε₀ is 9.19, and 1/ε∞ − 1/ε₀, as a mean over directions, is 0.258. The longitudinal polar modes that screen most lie between 14 and 153 meV. One mean stands for them only roughly.", "Electrons, at Γ: the conductivity mass is 0.51, and α uses ⟨√m⟩² = 0.51. Summed over the polar modes, α is 3.02, and with a mean phonon of 61 meV the length √(ħ/2mω) is 11.1 Å. The polaron is bound by 191 meV, and its mass is 0.96.", "Holes, at the zone-boundary point k = (1, 0, 0): the conductivity mass is 1.9, and α uses ⟨√m⟩² = 2.4. Summed over the polar modes, α is 6.46, and with a mean phonon of 61 meV the length √(ħ/2mω) is 5.1 Å. The polaron is bound by 447 meV, and its mass is 69. With the band's anisotropy, the coupling is taken to add to the polaron's mass as α = 8.21 would in a round band. By direction and band, the masses run from about 1.3 to 22 or more, so one mass stands for them only roughly. The polaron's binding and mass are unsure, since so strongly coupled a carrier may well trap itself and hop, which a large polaron's model doesn't describe. None of these numbers for the holes counts as a value, since in r²SCAN another valley at a point near k = (0.12, 0, −0.44), or a flat stretch of the band, lies within 0.05 eV of their edge, and the model leaves that out."]}, "run_times": {"this_property": ["r²SCAN DFPT Γ-point phonons, permittivity and Born charges with their ground state (12 atoms, 64 k-points, further k-points of its own for the field's response): 16 s on 16 vCPUs (AMD EPYC).", "r²SCAN single point with band energies, 4 runs (12 atoms, 64 k-points): from 8 s (bands at 22 k-points) to 14 s (bands at 105 k-points) on 4 vCPUs, summing to 47 s.", "Together these used 7.4 vCPU-minutes."]}}